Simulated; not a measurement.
{"formula": "Sr4PbCl10", "space_group": "I4/m", "property": "band gap", "method": {"name": "HSE06, without phonons or spin–orbit coupling, but for the values that name the coupling", "program": "dft", "known_error": "In our tests on ten halides of Tl or Pb, HSE06 without spin–orbit coupling missed the measured gap by 0.3 eV on average, either way."}, "notes": ["The change that spin–orbit coupling makes to the gap is from HSE06 made self-consistent with it.", "In our tests on five halides of Tl or Pb, HSE06's gap with the coupling was 0.4 to 1.0 eV narrower than the measured one.", "Coordinates of k are in the reciprocal axes of the conventional cell."], "values": {"band_gap_eV": 5.72, "gap_type": "indirect", "valence_top_at": "zone-boundary point k = (0.5, 0.5, 0.5)", "conduction_bottom_at": "zone-boundary point k = (0.5, 0.5, 0)", "least_direct_gap_eV": 5.86, "least_direct_gap_at": "zone-boundary point k = (0.5, 0.5, 0.5)", "band_gap_with_spin_orbit_eV": 4.73, "least_direct_gap_with_spin_orbit_eV": 4.91}, "structure": {"cell": {"a": 10.991, "c": 6.952}, "sites": [["Sr", "8h", 0.2, 0.4002, 0], ["Pb", "2a", 0, 0, 0], ["Cl", "4d", 0, 0.5, 0.25], ["Cl", "16i", 0.1002, 0.2002, 0.2502]], "relaxed_in": "r²SCAN+rVV10", "starting_structure": "a guess, made by putting other elements into another crystal's structure, and relaxing or resizing it with learned potentials"}, "ground_state": {"method": "r²SCAN+rVV10", "program": "dft", "energy_above_hull_meV_per_atom": 13, "band_gap_eV": 5.06, "band_gap_with_spin_orbit_eV": 4.09, "magnetic_order": "none"}, "run_times": {"this_property": ["HSE06 single point with band energies, 2 runs (15 atoms, 3×3×3 k-mesh): 14 s (bands at 3 k-points) and 31 s (bands at 6 k-points) on 16 vCPUs (Intel Xeon).", "HSE06+SOC single point with band energies (15 atoms, 3×3×3 k-mesh, bands at 3 k-points): 1.9 min on 32 vCPUs (Intel Xeon).", "Together these used 74 vCPU-minutes."]}}